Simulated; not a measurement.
{"formula": "AgMgRhF6", "space_group": "P-31c", "property": "phonon spectrum", "method": {"name": "harmonic phonons by finite displacements in r²SCAN", "program": "The DFT code for the forces and phonopy 4.13 for the interpolation, with our own scripts for the force constants and sums", "known_error": "In our tests of r²SCAN on insulators without moments, the highest optical frequency at Γ, without any longitudinal shift, was typically 1.3% from the measured one (91 crystals) and the entropy at 298 K 1.2% (62), with nine in ten within about 6 and 4%, but one soft polar mode was 30% too low."}, "notes": ["The force constants are from frozen waves at 4 distinct wavevectors, on a superlattice that is at least 10 Å across.", "The LO–TO splitting is from Born charges and ε∞ found by perturbation theory with r²SCAN.", "The sums over the modes are given whether or not the crystal survives to each temperature, and leave out anharmonicity and thermal expansion.", "An instability between the calculated wavevectors could be missed, as could a weak one to a uniform strain.", "The Debye temperature is that of a Debye spectrum with the same mean frequency, and can lie far from the usual one, which rests on the sound waves.", "The dispersion's lines are in the reciprocal axes of the conventional cell, and run from Γ up to the wave that doubles the primitive cell. A point with * is interpolated, which is least sure for the lowest branches, and can make a real mode imaginary. At ζ = 0 the longitudinal modes have their shift for that direction.", "The remaining notes are on the crystal's structure and ground state.", "r²SCAN puts Cu's and Ag's filled d levels too high, so such a compound's gap is typically 1 to 2 eV too narrow, and can close."], "structure": {"cell": {"a": 5.255, "c": 10.422}, "sites": [["Ag", "2b", 0, 0, 0], ["Mg", "2c", "1/3", "2/3", 0.25], ["Rh", "2d", "2/3", "1/3", 0.25], ["F", "12i", 0.0013, 0.3598, 0.648]], "relaxed_in": "r²SCAN", "starting_structure": "a calculated one from the Alexandria database"}, "values": {"has_imaginary_modes": false, "highest_frequency_cm-1": 571, "optical_frequencies_at_gamma_cm-1": [49, 49, 72, 76, 76, 92, 94, 94, 114, 153, 153, 157, 157, 191, 197, 204, 205, 215, 215, 218, 220, 220, 221, 283, 283, 288, 288, 303, 303, 312, 312, 378, 382, 396, 396, 432, 432, 433, 433, 474, 474, 480, 480, 487, 487, 494, 494, 508, 509, 518, 571], "frequencies_at_zone_boundary_cm-1": {"A": [30, 30, 30, 30, 50, 50, 87, 87, 87, 87, 112, 112, 155, 155, 155, 155, 194, 194, 206, 206, 218, 218, 218, 218, 220, 220, 285, 285, 285, 285, 308, 308, 308, 308, 381, 381, 396, 396, 432, 432, 432, 432, 476, 476, 476, 476, 491, 491, 491, 491, 509, 509, 571, 571], "M": [41, 47, 52, 60, 78, 81, 81, 87, 88, 95, 97, 123, 136, 138, 165, 166, 177, 184, 185, 187, 192, 197, 217, 221, 226, 234, 263, 269, 291, 294, 309, 314, 316, 317, 390, 391, 391, 396, 427, 427, 448, 455, 480, 483, 485, 487, 497, 507, 507, 510, 511, 515, 527, 554], "L": [49, 49, 58, 58, 67, 67, 87, 87, 92, 92, 113, 113, 137, 137, 165, 165, 182, 182, 187, 187, 192, 192, 219, 219, 230, 230, 266, 266, 292, 292, 312, 312, 317, 317, 390, 390, 393, 393, 427, 427, 451, 451, 480, 480, 490, 490, 500, 500, 505, 505, 514, 514, 542, 542]}, "dispersion_cm-1": {"(ζ, 0, 0)": {"ζ = 0": [0, 0, 0, 49, 49, 72, 76, 76, 92, 94, 105, 114, 153, 153, 157, 157, 191, 197, 204, 205, 215, 218, 218, 220, 220, 221, 283, 283, 288, 291, 303, 303, 312, 312, 378, 382, 396, 396, 432, 432, 433, 463, 474, 474, 480, 480, 487, 487, 494, 508, 509, 518, 565, 571], "ζ = 1/4*": [27, 42, 46, 55, 71, 75, 82, 84, 87, 93, 108, 122, 137, 143, 154, 160, 178, 182, 189, 195, 202, 205, 225, 228, 235, 237, 271, 271, 284, 286, 309, 312, 313, 315, 383, 386, 394, 397, 429, 430, 443, 459, 478, 478, 479, 479, 497, 502, 506, 509, 512, 514, 545, 560], "ζ = 1/2": [41, 47, 52, 60, 78, 81, 81, 87, 88, 95, 97, 123, 136, 138, 165, 166, 177, 184, 185, 187, 192, 197, 217, 221, 226, 234, 263, 269, 291, 294, 309, 314, 316, 317, 390, 391, 391, 396, 427, 427, 448, 455, 480, 483, 485, 487, 497, 507, 507, 510, 511, 515, 527, 554]}, "(ζ, ζ, 0)": {"ζ = 0": [0, 0, 0, 49, 49, 72, 76, 76, 92, 94, 105, 114, 153, 153, 157, 157, 191, 197, 204, 205, 215, 218, 218, 220, 220, 221, 283, 283, 288, 291, 303, 303, 312, 312, 378, 382, 396, 396, 432, 432, 433, 463, 474, 474, 480, 480, 487, 487, 494, 508, 509, 518, 565, 571], "ζ = 1/3*": [64, 64, 66, 66, 78, 78, 85, 85, 89, 92, 99, 109, 146, 147, 147, 149, 166, 166, 190, 190, 202, 202, 206, 210, 248, 248, 268, 268, 279, 280, 310, 310, 326, 331, 390, 390, 393, 393, 430, 432, 442, 442, 480, 481, 481, 489, 494, 494, 518, 518, 519, 526, 526, 542], "ζ = 1/2": [41, 47, 52, 60, 78, 81, 81, 87, 88, 95, 97, 123, 136, 138, 165, 166, 177, 184, 185, 187, 192, 197, 217, 221, 226, 234, 263, 269, 291, 294, 309, 314, 316, 317, 390, 391, 391, 396, 427, 427, 448, 455, 480, 483, 485, 487, 497, 507, 507, 510, 511, 515, 527, 554]}, "(0, 0, ζ)": {"ζ = 0": [0, 0, 0, 49, 49, 72, 76, 76, 94, 94, 111, 114, 153, 153, 157, 157, 191, 198, 204, 208, 215, 215, 218, 220, 220, 221, 283, 283, 288, 288, 303, 303, 312, 312, 381, 382, 396, 396, 432, 432, 433, 433, 474, 474, 480, 480, 487, 487, 494, 494, 508, 509, 571, 571], "ζ = 1/4*": [15, 15, 27, 43, 43, 66, 80, 80, 92, 92, 111, 114, 153, 153, 156, 156, 192, 197, 204, 207, 216, 216, 218, 220, 220, 221, 283, 283, 287, 287, 305, 305, 311, 311, 381, 382, 396, 396, 432, 432, 433, 433, 474, 474, 478, 478, 489, 489, 493, 493, 509, 509, 571, 571], "ζ = 1/2": [30, 30, 30, 30, 50, 50, 87, 87, 87, 87, 112, 112, 155, 155, 155, 155, 194, 194, 206, 206, 218, 218, 218, 218, 220, 220, 285, 285, 285, 285, 308, 308, 308, 308, 381, 381, 396, 396, 432, 432, 432, 432, 476, 476, 476, 476, 491, 491, 491, 491, 509, 509, 571, 571]}}, "density_of_states": {"bin_width_cm-1": 40, "percent_of_modes": [1, 10, 10, 7, 11, 8, 4, 10, 2, 7, 4, 7, 14, 4, 0]}, "mean_frequency_cm-1": 284, "mean_frequency_by_element_cm-1": {"Ag": 87, "Mg": 333, "Rh": 251, "F": 314}, "debye_temperature_of_the_mean_frequency_K": 544, "widest_gap_cm-1": 47, "branch_groups": [{"branches": 26, "range_cm-1": [0, 249], "kinetic_energy_percent": {"F": 57, "Ag": 23, "Rh": 14}}, {"branches": 4, "range_cm-1": [263, 294], "kinetic_energy_percent": {"F": 67, "Mg": 23}}, {"branches": 4, "range_cm-1": [303, 331], "kinetic_energy_percent": {"F": 89}}, {"branches": 4, "range_cm-1": [378, 397], "kinetic_energy_percent": {"F": 77, "Mg": 23}}, {"branches": 4, "range_cm-1": [427, 463], "kinetic_energy_percent": {"F": 50, "Mg": 47}}, {"branches": 12, "range_cm-1": [474, 571], "kinetic_energy_percent": {"F": 82, "Rh": 15}}], "zero_point_energy_meV_per_atom": 52.7, "vibrational_free_energy_meV_per_atom": {"50 K": 52, "100 K": 50, "200 K": 36, "298 K": 15, "600 K": -90, "1000 K": -287}, "vibrational_entropy_J_per_K_mol_atoms": {"50 K": 2.8, "100 K": 7.8, "200 K": 17.3, "298 K": 25.0, "600 K": 40.7, "1000 K": 53.1}, "isochoric_heat_capacity_J_per_K_mol_atoms": {"50 K": 4.8, "100 K": 10.1, "200 K": 17.4, "298 K": 20.8, "600 K": 23.7, "1000 K": 24.5}, "isochoric_specific_heat_at_298_K_J_per_g_K": 0.535, "mean_on_site_force_constant_N_per_m": {"Ag": 57, "Mg": 182, "Rh": 594, "F": 135}, "rms_displacement_along_one_axis_at_298_K_Å": {"Ag": 0.121, "Mg": 0.111, "Rh": 0.099, "F": 0.131}, "rms_displacement_along_one_axis_at_0_K_Å": {"Ag": 0.046, "Mg": 0.054, "Rh": 0.037, "F": 0.065}, "rms_displacement_by_axis_at_298_K_Å": {"Ag": {"c": 0.106, "perpendicular to c": 0.128}, "Mg": {"c": 0.134, "perpendicular to c": 0.098}, "Rh": {"c": 0.114, "perpendicular to c": 0.09}, "F": {"c": 0.145, "perpendicular to c": 0.123}}}, "ground_state": {"method": "r²SCAN", "program": "dft", "energy_above_hull_meV_per_atom": 30, "magnetic_order": "none"}, "notes_on_the_results": {"notes": ["The optical frequencies at Γ are without the shift of the longitudinal modes, which takes none above the highest.", "The zone's boundary is listed only where a wave doubles the cell. The softest mode there has 36% of its kinetic energy on F, 32% on Rh and 25% on Ag, and moves the atoms mostly perpendicular to c."]}, "run_times": {"this_property": ["r²SCAN single point (18 atoms, 144 k-points): 25 s on 4 vCPUs (AMD EPYC).", "r²SCAN single point, 47 runs: from 14 s (18 atoms, 144 k-points) to 53 s (36 atoms, 72 k-points) on 16 vCPUs (AMD EPYC), summing to 24 min.", "r²SCAN DFPT permittivity and Born charges with their ground state (18 atoms, 75 k-points, further k-points of its own for the field's response): 14 s on 16 vCPUs (AMD EPYC).", "phonopy, phonon spectrum and thermal properties from given force constants (18 atoms): 5 s on 4 vCPUs (AMD EPYC).", "phonopy, phonon density of states from given force constants (18 atoms): 3 s on 4 vCPUs (AMD EPYC).", "phonopy, phonon dispersion from given force constants (18 atoms): 2 s on 4 vCPUs (AMD EPYC).", "Together these used 6.5 vCPU-hours."]}}